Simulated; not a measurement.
{"formula": "SrPb2MgCl8", "space_group": "P2/m", "property": "relaxed structure and formation energy", "method": {"name": "r²SCAN+rVV10", "program": "dft"}, "notes": ["A learned potential took the relaxation's first steps, and DFT finished it. No distortion of lower symmetry was looked for, except any that an order of spins or orbitals brings, so the crystal may be unstable against one.", "The values with spin–orbit coupling rest on a further run, with no atom moved. All the others leave it out. In our tests on four compounds of Pb, formation energies lay 0.12 eV per atom below measured enthalpies on average without the coupling, and 0.03 below with it.", "The hull is built from a list of measured and predicted phases of these elements, in the same method. Most of those were relaxed by a learned potential and then loosely by DFT, which in a few left the potential's cell as it was.", "Without spin–orbit coupling, which lowers free atoms of Tl, Pb, Bi and Po, the cohesive energy is too high.", "A label such as Cl1 counts that element's sites, in the structure's order.", "Our list of phases has no other structure of this formula, so none was compared.", "Without spin–orbit coupling, the gap in r²SCAN+rVV10 of a halide of Tl or Pb is typically about 10% too narrow.", "With spin–orbit coupling a gap in r²SCAN+rVV10 is usually too narrow, so it needn't be nearer the real one than the gap without."], "values": {"formation_energy_eV_per_atom": -1.944, "energy_above_hull_meV_per_atom": 77, "cohesive_energy_eV_per_atom": 3.65, "band_gap_eV": 4.06, "gap_is_direct": true, "least_direct_gap_eV": 4.06, "density_g_per_cm3": 3.89, "volume_Å3_per_atom": 28.79, "magnetic_order": "none", "formation_energy_with_spin_orbit_eV_per_atom": -1.891, "band_gap_with_spin_orbit_eV": 3.37, "least_direct_gap_with_spin_orbit_eV": 3.37, "dimensions_of_bonding": 3, "is_polar": false, "nearest_neighbours_Å": {"Mg–Cl": 2.53, "Sr–Cl": 2.85, "Pb–Cl": 2.87}, "neighbours": {"Sr": "6 Cl (2 at 2.85 and 4 at 2.91 Å) [SrCl₆ octahedron, angles 73 to 107°]", "Pb": "6 Cl (2 at 2.87 and 4 at 2.89 Å) [PbCl₆ octahedron, angles 78 to 95°]", "Mg": "6 Cl at 2.53 Å [MgCl₆ octahedron, angles 86 to 94°]", "Cl1": "1 Sr at 2.85 Å and 2 Pb at 2.87 Å", "Cl2": "1 Mg at 2.53 Å and 2 Pb at 2.89 Å", "Cl3": "1 Mg at 2.53 Å, 1 Pb at 2.89 Å and 1 Sr at 2.91 Å"}, "shortest_distances_of_other_pairs_Å": {"Pb–Pb": 3.94}, "lowest_mixture_of_other_formulas": [{"formula": "PbCl2", "space_group": "Pnma", "share_of_atoms": 0.5, "formation_energy_eV_per_atom": -1.464, "structure_is_from": "the Materials Project"}, {"formula": "Sr2MgCl6", "space_group": "P2_1/c", "share_of_atoms": 0.375, "formation_energy_eV_per_atom": -2.695, "structure_is_from": "Alexandria"}, {"formula": "MgCl2", "space_group": "R-3m", "share_of_atoms": 0.125, "formation_energy_eV_per_atom": -2.229, "structure_is_from": "the Materials Project"}], "energy_above_that_mixture_meV_per_atom": 77}, "structure": {"cell": {"a": 6.307, "b": 8.394, "c": 6.526, "beta": 90.26}, "sites": [["Sr", "1a", 0, 0, 0], ["Pb", "2l", 0.5, 0.2653, 0.5], ["Mg", "1b", 0, 0.5, 0], ["Cl", "2m", 0.2531, 0, 0.6389], ["Cl", "2n", 0.2211, 0.5, 0.6781], ["Cl", "4o", 0.2315, 0.279, 0.1402]], "relaxed_in": "r²SCAN+rVV10", "before_relaxation": {"source": "a calculated one from the Alexandria database", "space_group": "P2/m", "cell": {"a": 6.45, "b": 8.544, "c": 6.663, "beta": 90.56}, "sites": [["Sr", "1a", 0, 0, 0], ["Pb", "2l", 0.5, 0.2646, 0.5], ["Mg", "1b", 0, 0.5, 0], ["Cl", "2m", 0.2708, 0, 0.6579], ["Cl", "2n", 0.2425, 0.5, 0.6929], ["Cl", "4o", 0.2145, 0.2789, 0.155]]}}, "notes_on_the_results": {"notes": ["Through its 6 Cl, Sr shares edges with 2 Mg, and corners with 8 Pb. Through its 6 Cl, Pb shares edges with 2 Pb, and corners with 4 Sr and 4 Mg. Through its 6 Cl, Mg shares edges with 2 Sr, and corners with 8 Pb.", "The formation energy is relative to fcc Sr (ferromagnetic in r²SCAN+rVV10, unlike the real metal; the moments lower that metal by about 8 meV per Sr atom), fcc Pb, hcp Mg and Cl₂ molecules.", "No moments survive from a start with parallel spins.", "The band gap is direct, at the zone-boundary point k = (0.5, 0, 0). Here k is in the reciprocal axes of the conventional cell."], "on_the_method": {"known_error": "On compounds with a large volume per atom in our tests, it missed measured formation enthalpies by 0.06 eV per atom and volumes by 1.7% on average. Its competing phases and elements may have used any of our builds. Put on one zero, their energies agreed within 0.13 meV per atom in nine of ten, but about one magnetic run in fifty ended in another state."}}, "run_times": {"relaxation_and_ground_state": ["The learned potential PET-MAD, first guess at the structure, which DFT may not use (12 atoms): 12 s on 4 vCPUs (Intel Xeon).", "r²SCAN+rVV10 single point, 2 runs (12 atoms): 10 s (24 k-points) and 21 s (36 k-points, spin-polarised) on 4 vCPUs (Intel Xeon).", "r²SCAN+rVV10 single point (12 atoms, 108 k-points): 13 s on 16 vCPUs (AMD EPYC).", "r²SCAN+rVV10 relaxation (12 atoms, 36 k-points, 6 steps): 8 s on 16 vCPUs (Intel Xeon).", "r²SCAN+rVV10 single point with band energies (12 atoms, 36 k-points, bands at 90 k-points): 12 s on 16 vCPUs (Intel Xeon).", "r²SCAN+rVV10 single point with band energies, 2 runs (12 atoms, 36 k-points): 13 s (bands at 10 k-points) and 15 s (bands at 17 k-points) on 4 vCPUs (Intel Xeon).", "r²SCAN+rVV10+SOC single point with band energies, 2 runs (12 atoms, 24 k-points): 11 s (bands at 14 k-points) and 15 s (with a search for the band edges over many further k-points) on 16 vCPUs (Intel Xeon).", "Together these used 20 vCPU-minutes."]}}